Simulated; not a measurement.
{"formula": "HfSnS3", "space_group": "Pnma", "property": "lattice thermal conductivity", "of": {"temperature_K": 600}, "method": {"name": "the phonons' Boltzmann equation with three-phonon, four-phonon and isotope scattering, and wave-like tunnelling between branches, on forces from r²SCAN+rVV10", "program": "The DFT code, phono3py 4.13 and FourPhonon 1.3, with our own scripts for the force constants", "known_error": "In our test of r²SCAN+rVV10 near 300 K on 14 crystals of layers or chains, and none of molecules, it was typically a factor of 1.4 from the measured value, and mostly too high."}, "notes": ["The conductivity is a mean over directions, for the perfect lattice as it is at 0 K, whether or not that survives to this temperature.", "The force constants were fitted to the forces in 70 randomly displaced supercells, with Born charges found by perturbation theory with r²SCAN.", "The strongest bonds set the cubic forces' share, which says little of a loosely held atom.", "The carriers' medians are weighted by the heat that each mode carries, and that of the free path needn't be the product of the other two. These medians follow whichever modes still carry the heat, so more scattering can raise them.", "Branches are counted from the lowest at each wavevector.", "The phonons' mesh has 225 wavevectors, and a listed mode's share of the heat is that of all its equivalent wavevectors together. The modes nearest Γ also stand for the longer waves that the mesh misses, so their shares, and those of the lowest frequencies, depend on the mesh. The four-phonon rates are sampled at random, so the lifetime and share of a mode that is scattered mostly that way can be far off.", "Tunnelling between branches is in the conductivity, and is left out of the shares of the heat and of the medians.", "The grains' walls are taken to scatter every phonon.", "Wavevectors q are in the reciprocal axes of the conventional cell.", "The values leave out spin–orbit coupling.", "The remaining notes are on the crystal's structure and ground state.", "The gap in r²SCAN+rVV10 is typically 20 to 30% too narrow, by our tests."], "caution": "Some of these results are doubtful; see the notes after them.", "values": {"conductivity_W_per_m_K": 1.0, "conductivity_by_axis_W_per_m_K": {"a": null, "b": 2.1, "c": null}, "isotopically_pure_conductivity_W_per_m_K": 1.0, "conductivity_in_100_nm_grains_W_per_m_K": 0.86, "frequency_below_which_heat_is_carried_in_100_nm_grains_cm-1": {"50%": 57, "90%": 122}, "percent_of_heat_by_the_lowest_three_branches_in_100_nm_grains": 35, "lattice_thermal_diffusivity_mm2_per_s": 0.6, "isochoric_heat_capacity_MJ_per_m3_K": 1.71, "heat_carriers": {"median_free_path_nm": 9.5, "median_speed_km_per_s": 1.7, "median_lifetime_ps": 4.5, "percent_of_heat_capacity_that_carries_half_the_heat": 1.2}, "frequency_below_which_heat_is_carried_cm-1": {"50%": 37, "90%": 111}, "percent_of_heat_by_frequency_cm-1": {"0 to 20": 22, "20 to 40": 29, "40 to 60": 9, "60 to 80": 16, "80 to 100": 11, "100 to 120": 5, "120 to 140": 4, "over 140": 5}, "percent_of_heat_by_branch": {"1": 15, "2": 16, "3": 13, "4": 4, "5": 5, "6": 2, "7 to 60": 44}, "modes_that_carry_the_most_heat": [{"branch": 3, "at": "q = (0, 1/15, 0)", "equivalent_wavevectors": 2, "frequency_cm-1": 27, "speed_km_per_s": 4.3, "lifetime_ps": 33, "percent_of_heat": 8.3}, {"branch": 2, "at": "q = (0, 1/15, 0)", "equivalent_wavevectors": 2, "frequency_cm-1": 14, "speed_km_per_s": 2.3, "lifetime_ps": 43, "percent_of_heat": 3.0}, {"branch": 4, "at": "q = (1/5, 1/15, 0)", "equivalent_wavevectors": 4, "frequency_cm-1": 34, "speed_km_per_s": 3.3, "lifetime_ps": 8.7, "percent_of_heat": 2.6}, {"branch": 1, "at": "q = (0, 1/15, 0)", "equivalent_wavevectors": 2, "frequency_cm-1": 11, "speed_km_per_s": 1.8, "lifetime_ps": 56, "percent_of_heat": 2.4}, {"branch": 3, "at": "q = (1/5, 0, 0)", "equivalent_wavevectors": 2, "frequency_cm-1": 19, "speed_km_per_s": 2.4, "lifetime_ps": 21, "percent_of_heat": 2.2}, {"branch": 2, "at": "q = (1/5, 1/15, 0)", "equivalent_wavevectors": 4, "frequency_cm-1": 17, "speed_km_per_s": 1.7, "lifetime_ps": 28, "percent_of_heat": 2.1}, {"branch": 1, "at": "q = (0, 0, 1/3)", "equivalent_wavevectors": 2, "frequency_cm-1": 13, "speed_km_per_s": 1.6, "lifetime_ps": 38, "percent_of_heat": 2.0}, {"branch": 2, "at": "q = (1/5, 0, 0)", "equivalent_wavevectors": 2, "frequency_cm-1": 17, "speed_km_per_s": 2.2, "lifetime_ps": 26, "percent_of_heat": 2.0}], "heat_capacity_weighted_anharmonic_linewidth_percent_of_frequency": 6.4, "cubic_forces_at_classical_thermal_displacements_percent_of_harmonic": 25, "four_phonon_percent_of_heat_carrying_phonons_scattering": 22, "tunnelling_percent_of_conductivity": 18}, "structure": {"cell": {"a": 9.232, "b": 3.694, "c": 13.888}, "sites": [["Hf", "4c", 0.1604, 0.25, 0.0498], ["Sn", "4c", 0.0439, 0.25, 0.6712], ["S", "4c", 0.0142, 0.25, 0.8933], ["S", "4c", 0.1723, 0.25, 0.4942], ["S", "4c", 0.2691, 0.25, 0.2158]], "relaxed_in": "r²SCAN+rVV10", "starting_structure": "a measured one from the Crystallography Open Database"}, "ground_state": {"method": "r²SCAN+rVV10", "program": "dft", "energy_above_hull_meV_per_atom": 0, "magnetic_order": "none"}, "notes_on_the_results": {"notes": ["The lowest value by direction isn't settled, since much of it is tunnelling between modes, which this method overestimates across weakly bound layers or chains. So only the highest counts as a value. The middle principal value, 0.54, may be too high, since 28% of it is tunnelling between modes, which this method overestimates across weakly bound chains or molecules.", "The conductivity would be 35% higher without four-phonon scattering, and 2% lower in the relaxation-time approximation.", "Our own correction for the longest sound waves, which phono3py's mesh samples poorly, gives 11% of the conductivity.", "Tunnelling isn't calculated again for the mean values without four-phonon scattering, with one isotope of each element and in grains, but is held at 0.18 W/(m K).", "By the fitted force constants, the lowest optical mode at Γ is 29 cm⁻¹, moving the atoms mostly along b, with 53% of its kinetic energy on Hf, 26% on Sn and 21% on S; and the lowest mode of the waves that double the cell, at q = (0, 0, 1/2), is 20 cm⁻¹, moving the atoms mostly along b, with 48% of its kinetic energy on Hf, 29% on Sn and 23% on S. Under 40 cm⁻¹ the fit can be off by tens of cm⁻¹, and can hide a weak instability.", "At 600 K its phonons are strongly damped. Heat then also shifts their frequencies, which is left out, and can change the value by a third or more.", "A separate calculation of its harmonic spectrum, by frozen waves, found no imaginary mode at its own wavevectors."]}, "run_times": {"this_property": ["Drawing of randomly displaced supercells: 2 s on 4 vCPUs (AMD EPYC).", "r²SCAN+rVV10 single point, 74 runs: from 14 s (60 atoms, 5 k-points) to 2.3 min (60 atoms, 12 k-points) on 16 vCPUs (AMD EPYC), summing to 44 min.", "r²SCAN DFPT permittivity and Born charges with their ground state (20 atoms, 60 k-points, further k-points of its own for the field's response): 2.6 min on 16 vCPUs (AMD EPYC).", "phono3py and FourPhonon, phonon Boltzmann transport with three-phonon scattering and randomly sampled four-phonon processes, after a fit of force constants to given forces (20 atoms, 225 three-phonon q-points): 7.0 min on 16 vCPUs (AMD EPYC).", "Together these used 14 vCPU-hours."]}}